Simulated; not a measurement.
{"formula": "TiNbS4", "space_group": "P2/m", "property": "optical response and colour of a metal", "method": {"name": "r²SCAN+rVV10", "program": "dft", "known_error": "In our tests on 21 metals, its reflectance near 633 nm missed the measured one by 4 percentage points in the median, but by 19 to 28 in copper, TiN and AuAl₂, and in an earlier test by 38 in VN."}, "notes": ["The spectrum is that of independent particles, without local fields or spin–orbit coupling. The free electrons' damping isn't calculated, but taken as 0.1 eV. The transitions between bands are smeared by 0.1 eV, and their lifetimes, which would smooth peaks and dips, are left out.", "A reflectance is a flat surface's at normal incidence, and the colour is that of its mirror reflection in daylight. They and ε are means over polarisations. The film is free-standing and has that mean ε, and the sunlight is AM1.5G. The sphere is far smaller than the wavelength, and a value for a range is a mean over photon energy. The dip is the lowest clear local minimum from 390 to 750 nm, and its place is only rough.", "Local fields would change ε most for light polarised perpendicular to its layers.", "The lowest plasmon is taken as the first energy at which ε₁ rises through zero with an ε₂ under 2, or under 5 if that zero is sharp. The strongest peak of energy loss can lie far higher."], "caution": "The crystal's structure or ground state is in some doubt; see the notes after the results.", "values": {"unscreened_plasma_energy_of_free_electrons_eV": 3.4, "least_unscreened_plasma_energy_over_polarisations_eV": 1.25, "polarisation_of_plasmon_and_onset": "in the direction in which the crystal conducts best", "lowest_plasmon_eV": 7.83, "interband_onset_eV": 0.53, "reflectance_percent": {"450 nm": 20, "550 nm": 38, "633 nm": 45, "650 nm": 45}, "permittivity_at_633_nm": {"ε1": 0.24, "ε2": 10}, "dip_in_reflectance": {"wavelength_nm": 420, "reflectance_percent": 18}, "interband_ε2": {"0.5 eV": 3.2, "0.75 eV": 8.3, "1 eV": 6.9, "1.25 eV": 7.2, "1.5 eV": 9.5, "2 eV": 9.0, "3 eV": 2.8, "5 eV": 10}, "colour_CIELAB": {"L*": 67, "a*": 0, "b*": 23, "C*": 23}, "sunlight_absorbed_by_an_opaque_piece_percent": 62, "daylight_through_a_10_nm_film_percent": 52, "width_of_hyperbolic_range_eV": 0.25, "absorption_of_a_small_sphere_in_water_um2_per_um3": {"400 to 700 nm": 19, "700 to 1350 nm": 6.7}, "mean_interband_ε2_from_800_to_2500_nm": 7.3}, "structure": {"cell": {"a": 5.878, "b": 3.383, "c": 6.293, "beta": 107.57}, "sites": [["Ti", "1a", 0, 0, 0], ["Nb", "1e", 0.5, 0.5, 0], ["S", "2m", 0.248, 0, 0.752], ["S", "2n", 0.2415, 0.5, 0.2426]], "relaxed_in": "r²SCAN+rVV10", "starting_structure": "a calculated one from the Alexandria database"}, "ground_state": {"method": "r²SCAN+rVV10", "program": "dft", "energy_above_hull_meV_per_atom": 33, "magnetic_order": "none"}, "notes_on_the_results": {"notes": ["The free electrons' plasma energy is 3.40 eV (4.3 along b, 3.8 along a and 1.3 perpendicular to the ab plane). The plasmon is given for light polarised in the direction in which the crystal conducts best. That polarisation's ε₁ first rises through zero at 1.17 eV, but with an ε₂ of 10 that is too damped to count as a plasmon. The lowest zero that is sharp, or has little loss, is the plasmon at 7.83 eV.", "Up to 8 eV, the mean ε₂ of the transitions between bands has local peaks of 13 at 1.8 eV and 11 at 4.8 eV. For light polarised in the direction in which the crystal conducts best, the ε₂ of the transitions between bands first reaches 1 at 0.53 eV. A clear window, in which it stays under 1 just above the plasmon, is looked for only where the plasmon lies under 5 eV.", "At 633 nm, by axis, ε is −5.6 + 14i along a, −1.8 + 11i along b and 8.1 + 5.3i perpendicular to the ab plane. Depending on the polarisation, the reflectance runs from 28 to 57%, a contrast of 29 points.", "Between 0.5 and 5 eV, a small sphere of it in water absorbs with its most prominent peak at 2.40 eV, where its cross-section for each volume is 27 μm² per μm³ and ε is −0.67 + 5.2i for the polarisation that absorbs most. By 5 eV that cross-section has risen further, to 38. The sphere's plasmon needs ε₁ near −3.5 and a small ε₂.", "From 0.45 eV to 0.70 eV the crystal is hyperbolic: ε₁ is negative for one polarisation and positive for another, and in both larger in size than ε₂. The loss matters least at 0.53 eV, where ε is −44 + 13i along b and 4.0 + 1.2i perpendicular to the ab plane. Its lower end is set by the positive ε₁, and just beyond it ε is 1.6 + 1.9i perpendicular to the ab plane. Its upper end is set by the negative ε₁, and just beyond it ε is −13 + 13i along b.", "The remaining notes are on the crystal's structure and ground state.", "Another structure of this formula, one from the Materials Project in space group C2/m, lies 9 meV per atom below the crystal."]}, "run_times": {"this_property": ["r²SCAN+rVV10 single point with independent-particle optics (6 atoms, 490 k-points, 245-point k-mesh for the optics, 71 bands, k·p interpolation between the k-points): 32 s on 4 vCPUs (Intel Xeon)."]}}